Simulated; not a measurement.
{"series": "Films of Ca (space group P6_3/mmc) with diffuse faces", "what_changes": "the face and the current's direction", "about": "These values are gathered from the members' own records, and the series may have further members that aren't given here. A pair of members is compared in the methods that have both. The methods disagree on it if two put it in opposite orders, each by more than any stated margin, and it's otherwise too close to tell if one is within that margin. Signs are counted likewise. A percentage is null where the mean size is within the margin. Agreement between methods doesn't show that they're right.", "quantities": [{"quantity": "the resistivity at 10 nm and 295 K, in µΩ cm", "methods_and_checks": ["Plane-wave PAW DFT, on perfect crystals, each at its functional's own 0 K lattice. Each film or square line is a flawless single crystal at 295 K, with the bulk's bands, and with walls that are assumed to scatter every electron diffusely. Grain boundaries, liners, surface states and confinement are left out, so the narrowest widths only show that model's limit. It's solved in the relaxation-time approximation, in which each state takes the transport time of the nearest patch of the Fermi surface in the bulk's full Boltzmann solution for scattering by phonons. A mean is over 192 evenly spread orientations, as for long grains in series. This model passed its lab check on elemental metals' films. With diffuse faces the main method differed from 16 measured rises in resistivity of thin single-crystal films, of 6 elemental metals and nearly all from one laboratory, by 39% on average (12 too low), where our limit for passing is 50%, and gave about half of the one magnet's. It differed from 12 less certain values by a factor of 1.5 on average. An earlier study of this model missed a stricter limit on more films. Lines are unchecked. No compound has a firm check. The indices count a conventional cell whose a, b and c are 3.93, 3.93 and 6.48 Å. In r²SCAN the search found a spin-polarised state 20 meV an atom lower, with next to no net moment on any atom. It wasn't taken, so the values are those of the state without spin. r²SCAN tends to overstate metals' magnetism, so the real crystal may have no such state."], "members": [{"member": "(0001), with the current along [11-20]", "r²SCAN": 15.2, "PBEsol": 17.2, "RPBE": 15.8}, {"member": "(0001), with the current at right angles to [11-20]", "r²SCAN": 15.2, "PBEsol": 17.2, "RPBE": 15.8}, {"member": "(10-10), with the current along [-12-10]", "r²SCAN": 17.0, "PBEsol": 19.7, "RPBE": 17.6}, {"member": "(10-10), with the current at right angles to [-12-10]", "r²SCAN": 11.7, "PBEsol": 12.1, "RPBE": 11.4}, {"member": "(11-20), with the current along [0001]", "r²SCAN": 12.3, "PBEsol": 12.8, "RPBE": 12.2}, {"member": "(11-20), with the current at right angles to [0001]", "r²SCAN": 19.0, "PBEsol": 24.2, "RPBE": 21.3}, {"member": "(10-11), with the current along [-12-10]", "r²SCAN": 18.7, "PBEsol": 21.6, "RPBE": 19.7}, {"member": "(10-11), with the current at right angles to [-12-10]", "r²SCAN": 15.9, "PBEsol": 17.7, "RPBE": 16.0}], "agreement": {"margin": 0.2, "all methods": {"on_each_member's_sign": {"agree": 8, "disagree": 0}, "on_each_pair's_order": {"agree": 25, "disagree": 0, "too_close_to_tell": 3}}, "PBEsol against r²SCAN": {"on_each_member's_sign": {"agree": 8, "disagree": 0}, "on_each_pair's_order": {"agree": 27, "disagree": 0, "too_close_to_tell": 1}, "mean_difference": 2.19, "mean_absolute_difference_as_percent_of_the_mean_size": 14.0, "mean_absolute_difference_in_changes_between_members_as_percent_of_their_mean_size": 54.1}, "RPBE against r²SCAN": {"on_each_member's_sign": {"agree": 8, "disagree": 0}, "on_each_pair's_order": {"agree": 25, "disagree": 0, "too_close_to_tell": 3}, "mean_difference": 0.6, "mean_absolute_difference_as_percent_of_the_mean_size": 4.5, "mean_absolute_difference_in_changes_between_members_as_percent_of_their_mean_size": 28.3}}}]}